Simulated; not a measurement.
{"material": "Hf₂Ga on AlGaN₂(0001)", "family": "contacts to nitride semiconductors", "design": {"semiconductor": "AlGaN2", "face": "(0001)", "contact": "Hf2Ga"}, "name": "Hf₂Ga on AlGaN₂(0001)", "semiconductor": "AlGaN2", "semiconductor_face": "(0001)", "contact": "Hf2Ga", "contact_structure": "relaxed from COD 1524524", "contact_space_group": "I4/mcm", "spin": "none, so any magnetic order is left out", "terminating_element": null, "segregated_element": null, "method": "Periodic cells of alternating semiconductor and contact, each with two interfaces and its own orientation of the contact, which takes the strain. The learned potential PET-MAD chose each cell's endings and arrangement. Our DFT code then relaxed all but the semiconductor's middle in r²SCAN (PAW, 480 eV). A barrier joins r²SCAN's Fermi level to the bulk's HSE06 band edges through the electrostatic potential in that middle, with spin–orbit coupling in the valence edge. It is the named face's, and the interface energy is the mean of that face's and the opposite one's. The interface energy is against the bulk semiconductor and the strained contact, whose strain energy is the learned potential's, at the chemical potentials given, which are in the middle of any range that is left free, and against the pure element for any added atoms. That with no reservoir has each cell at the potentials that favour it least, of those that the two crystals allow with the difference between the two mixed elements held as given. A relaxation has settled once its forces are under 0.12 eV/Å and the next step promises under 0.03 eV, or once they are under 0.35 eV/Å and two steps have gained under 0.03 eV.", "check_against_measurements": {"summary": "This method failed its comparison with measurements on such contacts. Against published electron barriers of 13 contacts on GaN and AlN, it was 1.16 eV off (root mean square), though studies of n-type and p-type layers differ by more than that among themselves. Within one study, the difference between two contacts was 1.00 eV off, which is worse than the 0.42 eV of predicting none. AlGaN₂, BN, most compounds and interface energies are unchecked. That comparison came before the search was made to favour stoichiometric faces, and a rerun of most of its cases was still worse than predicting none. The calculated gaps of GaN and AlN are 3.15 and 5.61 eV, against a measured 3.43 (Liu et al., MRS Proceedings) and 6.02 (Physical Review B 82, 075208, 2010). So these values are this method's, and aren't known to be a real contact's.", "properties": {}}, "notes": ["across this face the ordered alloy is a stack of pure planes, and each face is tried with only three of its four endings, so which parent compound's layer the contact meets, and a surplus of up to a plane, needn't be a preference", "on this polar face the barrier is rough, as the potential's slope in the semiconductor's middle is followed in a straight line to the face", "every interface is clean and at 0 K; the search lets the outer 3 to 4 Å of each crystal mix, which for a reactive metal can take up most or all of the contact, as that may be only 11 Å thick", "the search is short and can miss the lowest arrangement, and the barriers have no image lowering or band bending", "the k-mesh is shifted to leave out the zone's centre, so states at a band's very edge aren't sampled; a negative barrier means that the Fermi level lies in the band, and its size is rough", "VASP supplied the band edges' small steps from the k-mesh to the true extrema, and the spin–orbit shift", "the two mixed elements' chemical potentials differ as the energies of formation of AlN and GaN do, or as nearly as the contact allows", "in choosing the cells, any more or less N than a stoichiometric face has was priced at whichever end of the semiconductor's range of chemical potentials favours it least", "AlGaN₂ is an ordered crystal, which stands for the alloy with equal parts", "the search could add or remove outer atoms, so the element that meets the contact needn't be the one that usually ends this face"], "caution": "Some of these results are doubtful; see the notes after them.", "electron_barrier_eV": 0.38, "hole_barrier_eV": 3.8, "hse06_band_gap_eV": 4.18, "interface_energy_J_per_m2": -0.96, "interface_energy_with_no_reservoir_J_per_m2": 0.25, "values_are": "means over the cells", "cells_without_a_result": 0, "barrier_standard_error_eV": 0.19, "barrier_standard_error_is": "from the 0.27 eV by which such a contact's cells usually scatter", "chemical_potentials_against_the_elements_eV": {"Al": -2.6, "Ga": -0.65, "N": -0.65, "Hf": -0.38}, "cells": [{"contact_face": "(110)", "contact_strains_percent": [3.4, -0.1], "area_angstrom2": 25.7, "formula": "Al12Ga17Hf16N27", "electron_barrier_eV": 0.26, "hole_barrier_eV": 3.93, "interface_energy_J_per_m2": -0.94, "rough_electron_barrier_at_the_opposite_face_eV": 1.7, "depth_of_the_deepest_atom_whose_bonding_differs_from_the_bulks_angstrom": 5.0, "k_mesh": [6, 6, 1], "largest_force_eV_per_angstrom": 0.051, "relaxation_settled": true, "thickest_mixed_layer_angstrom": 2.1, "contact_atoms": 22, "contact_atoms_over_3.6_angstrom_from_the_semiconductors": 10, "structure_from_the_learned_potential": {"lattice_angstrom": [[0.0, 5.448, 0.0], [-4.718, -2.724, 0.0], [0.499, 0.304, 38.82]], "species": ["Hf", "Ga", "Ga", "Hf", "Hf", "Hf", "N", "N", "N", "Hf", "Ga", "Ga", "N", "N", "N", "Al", "Al", "Al", "N", "N", "N", "Ga", "Ga", "Ga", "N", "N", "N", "Al", "Al", "Al", "N", "N", "N", "Ga", "Ga", "Ga", "N", "N", "N", "Al", "Al", "Al", "N", "N", "N", "Ga", "Ga", "Ga", "Al", "Al", "N", "N", "N", "Al", "Hf", "N", "N", "N", "Hf", "Hf", "Hf", "Ga", "Ga", "Hf", "Hf", "Hf", "Hf", "Ga", "Ga", "Hf", "Hf", "Hf"], "cartesian_positions_angstrom": [[-0.787, 1.346, -15.825], [-0.708, 4.08, -15.096], [-3.106, 2.754, -15.014], [-3.118, 0.029, -13.895], [-4.741, -2.707, -12.701], [-1.517, 2.73, -12.696], [-1.978, -0.701, -12.287], [-4.536, 2.786, -10.559], [-1.528, 2.531, -10.556], [-1.633, -0.874, -10.147], [-3.162, 1.601, -9.829], [-4.538, -0.793, -9.821], [-1.577, -0.906, -7.965], [-3.146, 1.814, -7.886], [0.002, 1.817, -7.882], [-1.576, 2.734, -7.322], [-0.009, -0.005, -7.32], [-3.134, -0.005, -7.287], [-3.142, -0.002, -5.419], [-0.005, -0.002, -5.439], [-1.574, 2.729, -5.439], [-4.722, -0.909, -4.759], [-1.57, 4.539, -4.752], [-3.146, 1.82, -4.759], [-4.718, -0.908, -2.798], [-1.573, 4.54, -2.798], [-3.145, 1.816, -2.798], [-3.145, 0.0, -2.226], [0.0, 0.0, -2.226], [-1.573, 2.724, -2.226], [-3.145, 0.0, -0.334], [0.0, 0.0, -0.334], [-1.573, 2.724, -0.334], [-4.718, -0.908, 0.334], [-1.573, 4.54, 0.334], [-3.145, 1.816, 0.334], [-4.718, -0.908, 2.3], [-1.573, 4.54, 2.3], [-3.145, 1.816, 2.3], [-3.145, 0.0, 2.872], [0.0, 0.0, 2.872], [-1.573, 2.724, 2.872], [-3.146, 0.001, 4.786], [0.009, -0.042, 4.78], [-1.607, 2.756, 4.78], [-4.737, -0.916, 5.482], [-1.59, 4.576, 5.436], [-3.125, 1.786, 5.435], [-4.518, 3.036, 7.619], [-1.2, 2.738, 7.619], [-1.394, -0.801, 7.562], [-2.963, 1.914, 7.564], [0.222, 1.942, 8.698], [-2.822, 0.184, 8.538], [-0.517, 1.511, 10.544], [-2.334, 0.466, 10.447], [-0.557, 3.132, 11.723], [-3.854, -2.056, 11.728], [-2.052, -1.033, 12.117], [-3.487, 1.455, 12.116], [-0.25, 1.67, 13.555], [-0.27, 4.422, 14.559], [-2.591, 2.998, 14.564], [-2.669, 0.274, 15.168], [-0.94, 2.942, 16.838], [-4.212, -2.3, 16.841], [-2.596, 0.315, 18.248], [-2.582, 3.042, 19.139], [-0.228, 4.402, 19.148], [-0.232, 1.675, 20.01], [-3.295, 1.596, 21.454], [-1.853, -0.958, 21.473]]}, "structure_relaxed_in_r2scan": {"lattice_angstrom": [[0.0, 5.448, 0.0], [-4.718, -2.724, 0.0], [0.414, 0.356, 38.728]], "species": ["Hf", "Ga", "Ga", "Hf", "Hf", "Hf", "N", "N", "N", "Hf", "Ga", "Ga", "N", "N", "N", "Al", "Al", "Al", "N", "N", "N", "Ga", "Ga", "Ga", "N", "N", "N", "Al", "Al", "Al", "N", "N", "N", "Ga", "Ga", "Ga", "N", "N", "N", "Al", "Al", "Al", "N", "N", "N", "Ga", "Ga", "Ga", "Al", "Al", "N", "N", "N", "Al", "Hf", "N", "N", "N", "Hf", "Hf", "Hf", "Ga", "Ga", "Hf", "Hf", "Hf", "Hf", "Ga", "Ga", "Hf", "Hf", "Hf"], "cartesian_positions_angstrom": [[-0.769, 1.299, -15.786], [-0.677, 4.034, -15.021], [-3.073, 2.714, -14.969], [-3.06, -0.029, -13.842], [-4.673, -2.704, -12.668], [-1.484, 2.668, -12.652], [-1.921, -0.72, -12.246], [-4.542, 2.759, -10.51], [-1.515, 2.548, -10.507], [-1.641, -0.87, -10.161], [-3.128, 1.602, -9.825], [-4.524, -0.82, -9.828], [-1.584, -0.903, -7.935], [-3.148, 1.82, -7.857], [-0.001, 1.817, -7.859], [-1.577, 2.736, -7.326], [-0.014, -0.001, -7.326], [-3.139, -0.002, -7.301], [-3.144, -0.001, -5.408], [-0.005, -0.001, -5.422], [-1.573, 2.729, -5.422], [-4.721, -0.908, -4.768], [-1.572, 4.54, -4.76], [-3.146, 1.82, -4.768], [-4.718, -0.908, -2.798], [-1.573, 4.54, -2.798], [-3.145, 1.816, -2.798], [-3.145, 0.0, -2.226], [0.0, 0.0, -2.226], [-1.573, 2.724, -2.226], [-3.145, 0.0, -0.334], [0.0, 0.0, -0.334], [-1.573, 2.724, -0.334], [-4.718, -0.908, 0.334], [-1.573, 4.54, 0.334], [-3.145, 1.816, 0.334], [-4.718, -0.908, 2.3], [-1.573, 4.54, 2.3], [-3.145, 1.816, 2.3], [-3.145, 0.0, 2.872], [0.0, 0.0, 2.872], [-1.573, 2.724, 2.872], [-3.149, -0.003, 4.785], [0.013, -0.042, 4.767], [-1.602, 2.755, 4.768], [-4.74, -0.922, 5.484], [-1.583, 4.575, 5.443], [-3.12, 1.788, 5.443], [-4.521, 3.024, 7.645], [-1.215, 2.746, 7.647], [-1.394, -0.803, 7.542], [-2.964, 1.918, 7.543], [0.199, 1.932, 8.671], [-2.836, 0.178, 8.563], [-0.532, 1.503, 10.57], [-2.338, 0.461, 10.39], [-0.552, 3.136, 11.727], [-3.844, -2.054, 11.729], [-2.018, -1.011, 12.138], [-3.454, 1.474, 12.138], [-0.281, 1.648, 13.562], [-0.295, 4.407, 14.546], [-2.62, 2.982, 14.546], [-2.705, 0.248, 15.232], [-0.968, 2.923, 16.806], [-4.242, -2.3, 16.809], [-2.632, 0.286, 18.231], [-2.616, 3.02, 19.114], [-0.254, 4.384, 19.111], [-0.269, 1.65, 19.997], [-3.34, 1.584, 21.438], [-1.861, -0.974, 21.438]]}}, {"contact_face": "(100)", "contact_strains_percent": [3.4, -5.8], "area_angstrom2": 34.3, "formula": "Al16Ga21Hf18N36", "electron_barrier_eV": 0.51, "hole_barrier_eV": 3.67, "interface_energy_J_per_m2": -0.98, "rough_electron_barrier_at_the_opposite_face_eV": 1.84, "depth_of_the_deepest_atom_whose_bonding_differs_from_the_bulks_angstrom": 5.1, "k_mesh": [6, 4, 1], "largest_force_eV_per_angstrom": 0.189, "relaxation_settled": false, "thickest_mixed_layer_angstrom": 5.3, "contact_atoms": 24, "contact_atoms_over_3.6_angstrom_from_the_semiconductors": 6, "structure_from_the_learned_potential": {"lattice_angstrom": [[0.0, 5.448, 0.0], [-6.291, 0.0, 0.0], [-2.759, -1.836, 35.523]], "species": ["N", "Ga", "Ga", "Hf", "Hf", "N", "Hf", "Hf", "N", "N", "Hf", "Ga", "Ga", "Ga", "N", "N", "N", "N", "Al", "Al", "Al", "Al", "N", "N", "N", "N", "Ga", "Ga", "Ga", "Ga", "N", "N", "N", "N", "Al", "Al", "Al", "Al", "N", "N", "N", "N", "Ga", "Ga", "Ga", "Ga", "N", "N", "N", "N", "Al", "Al", "Al", "Al", "N", "N", "N", "N", "Ga", "Ga", "Ga", "Ga", "Al", "Al", "N", "N", "N", "N", "Al", "Al", "Hf", "N", "N", "N", "N", "Hf", "Hf", "Hf", "Hf", "Ga", "Ga", "Hf", "Hf", "Hf", "Hf", "Ga", "Ga", "Hf", "Hf", "Hf", "Hf"], "cartesian_positions_angstrom": [[-0.595, 3.012, -15.764], [-2.93, 4.797, -14.68], [-3.057, 2.099, -14.57], [-5.131, 0.694, -13.744], [-0.765, 3.307, -13.725], [-6.06, 4.732, -12.642], [-1.591, 0.611, -12.539], [-4.383, 3.421, -12.28], [-6.046, 2.023, -12.308], [-1.67, 0.724, -10.476], [-6.305, 1.853, -10.142], [-3.312, 1.775, -9.926], [-4.801, 4.611, -9.838], [-1.456, 4.314, -9.825], [-6.281, 1.83, -7.965], [-3.147, 1.816, -7.925], [-1.581, 4.535, -7.863], [-4.71, 4.539, -7.863], [-0.004, 0.011, -7.315], [-1.574, 2.716, -7.312], [-3.14, 0.004, -7.31], [-4.714, 2.722, -7.309], [-3.146, 5.452, -5.427], [-4.72, 2.722, -5.431], [-0.002, 0.006, -5.435], [-1.574, 2.718, -5.433], [-4.719, 4.542, -4.759], [-6.291, 1.817, -4.754], [-1.573, 4.54, -4.76], [-3.147, 1.816, -4.752], [-4.718, 4.54, -2.798], [-6.291, 1.816, -2.798], [-1.573, 4.54, -2.798], [-3.145, 1.816, -2.798], [-3.145, 5.448, -2.226], [-4.718, 2.724, -2.226], [0.0, 0.0, -2.226], [-1.573, 2.724, -2.226], [-3.145, 5.448, -0.334], [-4.718, 2.724, -0.334], [0.0, 0.0, -0.334], [-1.573, 2.724, -0.334], [-4.718, 4.54, 0.334], [-6.291, 1.816, 0.334], [-1.573, 4.54, 0.334], [-3.145, 1.816, 0.334], [-4.718, 4.54, 2.3], [-6.291, 1.816, 2.3], [-1.573, 4.54, 2.3], [-3.145, 1.816, 2.3], [-3.145, 5.448, 2.872], [-4.718, 2.724, 2.872], [0.0, 0.0, 2.872], [-1.573, 2.724, 2.872], [-3.174, 5.471, 4.773], [-4.734, 2.735, 4.812], [0.006, -0.014, 4.784], [-1.555, 2.701, 4.768], [-4.725, 4.55, 5.445], [-6.289, 1.779, 5.436], [-1.564, 4.522, 5.487], [-3.148, 1.851, 5.382], [-1.514, 2.959, 7.741], [-2.743, -0.038, 7.476], [-0.008, 1.825, 7.472], [-3.068, 1.86, 7.497], [-4.557, 4.584, 7.502], [-1.452, 4.525, 8.927], [-4.735, 2.731, 8.04], [0.249, 0.124, 8.358], [-3.427, 4.466, 10.078], [-5.067, 3.065, 9.886], [-5.314, 0.262, 10.081], [-2.544, 3.114, 11.402], [-2.756, 5.809, 11.499], [-4.455, 1.699, 11.377], [-6.541, 4.24, 10.93], [-1.602, 1.692, 12.644], [-3.271, 4.38, 13.029], [-5.595, 3.033, 13.609], [-5.62, 5.745, 13.703], [-3.442, 1.722, 15.032], [-1.401, 4.327, 15.016], [-4.699, 4.415, 16.144], [-6.592, 1.695, 16.064], [-2.417, 5.711, 17.137], [-2.484, 3.055, 17.261], [-6.601, 4.375, 18.435], [-4.717, 1.661, 18.309], [-1.413, 1.617, 19.408], [-3.531, 4.528, 19.495]]}, "structure_relaxed_in_r2scan": {"lattice_angstrom": [[0.0, 5.448, 0.0], [-6.291, 0.0, 0.0], [-2.724, -1.9, 35.497]], "species": ["N", "Ga", "Ga", "Hf", "Hf", "N", "Hf", "Hf", "N", "N", "Hf", "Ga", "Ga", "Ga", "N", "N", "N", "N", "Al", "Al", "Al", "Al", "N", "N", "N", "N", "Ga", "Ga", "Ga", "Ga", "N", "N", "N", "N", "Al", "Al", "Al", "Al", "N", "N", "N", "N", "Ga", "Ga", "Ga", "Ga", "N", "N", "N", "N", "Al", "Al", "Al", "Al", "N", "N", "N", "N", "Ga", "Ga", "Ga", "Ga", "Al", "Al", "N", "N", "N", "N", "Al", "Al", "Hf", "N", "N", "N", "N", "Hf", "Hf", "Hf", "Hf", "Ga", "Ga", "Hf", "Hf", "Hf", "Hf", "Ga", "Ga", "Hf", "Hf", "Hf", "Hf"], "cartesian_positions_angstrom": [[-0.177, 2.738, -15.404], [-2.754, 4.836, -14.6], [-2.876, 2.141, -14.536], [-5.002, 0.832, -13.781], [-0.684, 3.364, -13.544], [-5.778, 4.788, -12.701], [-1.434, 0.655, -12.478], [-4.2, 3.506, -12.194], [-5.913, 2.06, -12.254], [-1.589, 0.848, -10.442], [-6.243, 2.04, -10.102], [-3.354, 1.636, -9.875], [-4.688, 4.583, -9.786], [-1.612, 4.365, -9.925], [-6.262, 1.839, -7.95], [-3.144, 1.807, -7.881], [-1.593, 4.54, -7.886], [-4.718, 4.544, -7.822], [-0.018, 0.014, -7.342], [-1.573, 2.725, -7.339], [-3.137, 0.003, -7.297], [-4.703, 2.724, -7.298], [-3.144, 5.452, -5.403], [-4.715, 2.722, -5.408], [-0.006, 0.008, -5.434], [-1.568, 2.724, -5.432], [-4.723, 4.546, -4.77], [-6.291, 1.816, -4.764], [-1.57, 4.54, -4.767], [-3.138, 1.819, -4.761], [-4.718, 4.54, -2.798], [-6.291, 1.816, -2.798], [-1.573, 4.54, -2.798], [-3.145, 1.816, -2.798], [-3.145, 5.448, -2.226], [-4.718, 2.724, -2.226], [0.0, 0.0, -2.226], [-1.573, 2.724, -2.226], [-3.145, 5.448, -0.334], [-4.718, 2.724, -0.334], [0.0, 0.0, -0.334], [-1.573, 2.724, -0.334], [-4.718, 4.54, 0.334], [-6.291, 1.816, 0.334], [-1.573, 4.54, 0.334], [-3.145, 1.816, 0.334], [-4.718, 4.54, 2.3], [-6.291, 1.816, 2.3], [-1.573, 4.54, 2.3], [-3.145, 1.816, 2.3], [-3.145, 5.448, 2.872], [-4.718, 2.724, 2.872], [0.0, 0.0, 2.872], [-1.573, 2.724, 2.872], [-3.191, 5.476, 4.755], [-4.729, 2.738, 4.796], [-0.012, -0.01, 4.778], [-1.543, 2.692, 4.755], [-4.743, 4.553, 5.464], [-6.271, 1.778, 5.472], [-1.592, 4.522, 5.466], [-3.143, 1.854, 5.395], [-1.488, 2.954, 7.726], [-2.793, -0.026, 7.513], [0.037, 1.851, 7.512], [-3.037, 1.87, 7.449], [-4.572, 4.589, 7.465], [-1.502, 4.583, 8.771], [-4.675, 2.758, 8.11], [0.299, 0.121, 8.445], [-3.143, 4.386, 10.206], [-4.77, 3.004, 9.96], [-5.192, 0.201, 10.12], [-2.068, 3.173, 11.457], [-2.595, 5.831, 11.554], [-4.361, 1.577, 11.437], [-6.244, 4.197, 11.252], [-1.351, 1.622, 12.662], [-3.02, 4.314, 13.117], [-5.368, 2.954, 13.728], [-5.428, 5.671, 13.765], [-3.19, 1.634, 15.016], [-1.154, 4.268, 15.122], [-4.451, 4.354, 16.159], [-6.318, 1.603, 16.238], [-2.23, 5.668, 17.229], [-2.264, 2.948, 17.324], [-6.319, 4.364, 18.437], [-4.397, 1.569, 18.529], [-1.17, 1.607, 19.474], [-3.358, 4.347, 19.539]]}}], "notes_on_the_results": {"notes": ["in cells 1 and 2 one or more of the contact's atoms have at least four N neighbours, as in their nitride, which the mixed layer's thickness can miss; the barrier is that of this reacted interface", "the relaxation of cell 2 stopped before it had settled, so those values aren't a fully relaxed interface's", "in all of its cells the two crystals have mixed, so the interface isn't abrupt: the barrier there is that of the mixed layer found, and not of the contact's own crystal and face, and the interface energy includes the heat of that reaction, as far as this thin cell and short search let it go", "the search could add or remove atoms at the chemical potentials given, as if from a reservoir, and the interface energy includes what that gained; had the two crystals been their only source, with pure elements left over or the alloy's proportions shifted, the same cells would give 0.25 J/m², or less if those elements reacted in turn"]}, "run_times": ["structure search with the learned potential PET-MAD, 6 runs (72 to 181 atoms): 286 to 698 s each on 16 vCPUs (AMD EPYC, Intel Xeon).", "r²SCAN relaxation in our DFT code, 2 runs (72 to 91 atoms): 356 to 660 s each on 16 vCPUs (Intel Xeon).", "r²SCAN single point in our DFT code (72 atoms): 342 s on 16 vCPUs (Intel Xeon).", "r²SCAN single point in our DFT code (91 atoms): 85 s on 16 vCPUs (Intel Xeon)."]}